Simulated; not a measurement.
{"property": "adsorption energy", "adsorbate": "C2H4", "adsorbate_name": "ethylene", "adsorbate_formula": "C2H4", "surface": "Mo(110), with half a layer of O in threefold hollows (2×1)", "series": ["Adsorption of C2H4 on metals with adsorbed O, changing the metal, with its usual cover of O", "Adsorption of C2H4 on the metals, nitrides and oxides that meet in selective deposition, changing the surface"], "definition": "The energy of the slab with one adsorbate, less those of the relaxed clean slab and the free adsorbate, so that a negative one means binding. It has no zero-point, thermal or spin–orbit term.", "method": "Plane-wave PAW DFT, with a dipole correction and Gaussian smearing of 0.2 eV, extrapolated to none. r²SCAN+rVV10 relaxed the slabs at a cutoff of 570 eV with a Γ-centred 3×3 mesh. rev-vdW-DF2, vdW-DF2 and RPBE each relaxed the lowest structure and its references again, with no search of its own (so a looser form may be lower in it) and with the slab scaled to its own lattice, at 510 eV (570 for vdW-DF2). The free adsorbate is in a box, at Γ with 0.01 eV of smearing. The DFT code's cutoffs are the middle of a smooth edge, and its single points have its search for lower electronic states. The slab's runs have no spin.", "slab": "The slab was cut from the bulk crystal, with 4 atomic layers. The lowest 2 are held at the bulk's places. Its cell has 64 Mo and 8 O, and one adsorbate on one side, which is 0.89 per nm².", "search": "The learned potential PET-MAD with D3 and another learned potential proposed poses from 208 starts and 48 further moves. DFT took a few steps in 10 trials, and went on to relax 3. The search was for the whole molecule, and didn't look for its reactions, whose products may lie much lower. Starts were put in contact, so a barrier may lie between the gas and a structure here.", "known_errors": "This sort of face wasn't checked against measurements. On others r²SCAN+rVV10 mostly bound small adsorbates too strongly, with mean errors of 23% for atoms, radicals and CO on bare metals, 31% for other molecules there and 41% on bare conducting compounds. Against the RPA on its own structures, on Cu, Ru, Mo and TiN, r²SCAN+rVV10 bound molecules more strongly by 0.42 eV on average (44%, in 38 cases), and atoms and radicals by 0.45 eV (12%, in 17). rev-vdW-DF2 did so by 21% and 13%. In 70 random cases, two searches that were at least as thorough as this one differed by over 0.05 eV in five (by up to 1.2 eV, or about 50%), and in a sixth only one of them found a minimum with the molecule whole. So a lower structure is missed in a few per cent or more. In 25 cases, 1.3 to 2 times the area moved the energy by 0.02 eV on average (1%), and 0.19 at most. On ten metallic faces two more held layers moved CO's and O's energies by 0.06 eV on average (2%), and by 0.13 at most.", "notes": ["The pattern of O is borrowed from W(110)."], "adsorption_energy_eV": {"r²SCAN+rVV10": -1.38, "rev-vdW-DF2": -1.17, "vdW-DF2": -0.32, "RPBE": -0.3}, "agreement": "The 4 functionals agree on the sign. They span 1.08 eV, or 78% of r²SCAN+rVV10's value.", "in_r²SCAN+rVV10": {"geometry": {"about": "A bond here is a distance within 0.4 Å of the sum of two covalent radii, or 0.3 Å with H.", "binding": "1 of its C is bonded to 2 Mo of the surface; 1 of its C is bonded to 3 Mo of the surface. Within the slab 4 Mo–O bonds opened and 4 Mo–O bonds formed.", "bonds_to_the_surface": {"adsorbate C (which had bonds to 1 C and 2 H) to surface Mo (which had 1 O among its neighbours)": {"ang": [2.2, 2.4, 2.48], "bond_index_ICOBI": [0.48, 0.26, 0.31]}, "adsorbate C (which had bonds to 1 C and 2 H) to surface Mo (which had 2 O among its neighbours)": {"ang": [2.47, 2.55], "bond_index_ICOBI": [0.25, 0.17]}}, "height_of_its_lowest_C_over_the_outermost_O_ang": 0.76, "its_most_changed_bonds_free_and_adsorbed_ang": {"C–C": [[1.325, 1.496]], "C–H": [[1.083, 1.108], [1.083, 1.099], [1.084, 1.091], [1.084, 1.089]]}, "largest_move_in_the_slab_but_for_H_ang": {"O": 1.19}, "shortest_distance_to_its_periodic_images_ang": 8.43}, "parts_of_the_energy_eV": {"straining_the_slab": 0.4, "straining_the_adsorbate": 1.89, "joining_the_two_in_those_shapes": -3.67}, "rVV10's_term_within_the_whole_eV": -0.34, "bader_charges_e": {"net_on_the_adsorbate's_atoms": -0.59, "at_its_closest_bonds_before_and_after": {"surface Mo (which had 1 O among its neighbours)": [0.37, 0.66], "adsorbate C (which had bonds to 1 C and 2 H)": [-0.03, -0.37], "surface Mo (which had 2 O among its neighbours)": [0.62, 0.55]}}, "dipole_of_the_free_adsorbate_debye": 0.0, "work_function_clean_and_covered_eV": [5.17, 4.83], "d_band_centre_of_the_clean_site_from_the_fermi_level_eV": {"Mo": -0.37}, "vibrations": {"about": "Harmonic and unscaled. The slab is fixed. Modes against the surface are rough, and those under 100 cm⁻¹ aren't listed.", "free_per_cm": [3224, 3194, 3133, 3119, 1683, 1470, 1380, 1245, 1078, 973, 967, 831], "adsorbed_per_cm": [3103, 3077, 2978, 2875, 1416, 1404, 1177, 1053, 1047, 937, 873, 652, 612, 464, 337, 264, 218, 153], "change_of_zero_point_energy_on_adsorption_eV": 0.02}, "other_relaxed_structures": [{"binding": "2 of its C are each bonded to 2 Mo of the surface.", "closest_bonds": ["adsorbate C (which had bonds to 1 C and 2 H) to surface Mo (which had 1 O among its neighbours), 2.20 Å", "adsorbate C (which had bonds to 1 C and 2 H) to surface Mo (which had 1 O among its neighbours), 2.35 Å"], "energy_from_the_same_zero_eV": -1.35}], "structure": {"about": "In Å, from the slab's nearest atom, with z along the outward normal.", "cell_ang": [[10.891, 0.0, 0.0], [-3.63, 10.268, 0.0], [0.0, 0.0, 29.0]], "adsorbate": ["C -0.38 -1.50 1.84", "C -1.03 -0.15 1.94", "H 0.50 -1.66 2.48", "H -1.11 -2.30 2.07", "H -2.08 -0.20 2.25", "H -0.51 0.60 2.54"], "nearest_atoms_of_the_slab": ["Mo 0.00 0.00 0.00", "Mo -1.61 -2.61 -0.09", "O -3.99 -0.82 1.10", "Mo -2.53 0.11 0.00", "O 2.49 -1.64 1.10", "Mo 0.96 -2.44 -0.02", "O -3.11 -3.40 1.09", "O 1.53 0.92 1.10", "Mo -0.85 2.70 -0.10", "O 0.58 3.48 1.07", "Mo -0.71 -5.09 -0.08", "O -4.88 1.75 1.08", "Mo -3.42 2.56 -0.08", "Mo 2.90 -0.01 -0.07", "O -2.11 -5.95 1.07"]}}, "as_the_other_functionals_relaxed_it": {"rev-vdW-DF2": {"lattice_longer_by_percent": 0.1, "bond_from_its_C_to_Mo_ang": 2.21}, "vdW-DF2": {"lattice_longer_by_percent": 2.7, "binding": "2 of its C are each bonded to 1 Mo of the surface. Within the slab 4 Mo–O bonds opened and 4 Mo–O bonds formed.", "bond_from_its_C_to_Mo_ang": 2.35}, "RPBE": {"lattice_longer_by_percent": 1.0, "bond_from_its_C_to_Mo_ang": 2.23}}, "orbital_levels_from_the_vacuum_eV": {"about": "An empty level within 1.2 eV of the vacuum is left out.", "r²SCAN+rVV10": {"free_adsorbate": {"highest_filled": -6.95}}}, "runs_below": "They are those on the slab with its adsorbate, and any that ran out of memory. The references' had like inputs, and are left out with their warnings. The first steps were stopped after six on purpose, which the DFT code can call a failure.", "run_times": ["relaxations with a learned potential, and not DFT (78 atoms): 24 s on one shared H100.", "search for poses with the learned potential PET-MAD-S 1.6.0 and D3 (78 atoms): 864 s on 16 vCPUs (AMD EPYC).", "r²SCAN+rVV10 first steps from several poses in the DFT code, 3 runs (78 atoms): 778 to 2,970 s each on 8 vCPUs (AMD EPYC, Intel Xeon).", "r²SCAN+rVV10 relaxation, 3 runs (78 atoms): 210 to 721 s each on 8 vCPUs (AMD EPYC).", "r²SCAN+rVV10 forces at displaced structures, for vibrations, in the DFT code (78 atoms): 9,578 s on 8 vCPUs (Intel Xeon).", "run in the DFT code that needed more memory, 2 runs: 353 to 506 s each on 8 vCPUs (AMD EPYC).", "r²SCAN+rVV10 single point (78 atoms): 425 s on 16 vCPUs (AMD EPYC).", "r²SCAN+rVV10 single point (78 atoms): 457 s on 8 vCPUs (AMD EPYC).", "rev-vdW-DF2 relaxation (78 atoms): 1,009 s on 8 vCPUs (Intel Xeon).", "rev-vdW-DF2 single point (78 atoms): 93 s on 16 vCPUs (AMD EPYC).", "vdW-DF2 relaxation (78 atoms): 694 s on 8 vCPUs (AMD EPYC).", "vdW-DF2 single point (78 atoms): 204 s on 16 vCPUs (Intel Xeon).", "RPBE relaxation (78 atoms): 333 s on 8 vCPUs (AMD EPYC).", "RPBE single point (78 atoms): 114 s on 16 vCPUs (Intel Xeon)."]}